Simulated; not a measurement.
{"property": "formation energy and charge levels of a defect in a 2D semiconductor or insulator", "host": "monolayer ZrNCl (β)", "formula": "ZrNCl", "defect": "Te on a site of N", "symbol": "Te_N", "series": ["Atoms on a site of N, in monolayer ZrNCl, with what is put in changing", "Monolayers with Te on the site of an anion, with the host changing"], "method": "Plane-wave PAW DFT in our DFT code, on a free-standing monolayer that repeats only in its plane, with no symmetry and no vibrations. r²SCAN+rVV10 made 73 rough relaxations in a cell of 72 sites at one k-point, from different sites, remade bonds, random moves and net spins, and from the lowest neutral shapes among 120 relaxations in a learned potential. The search had no starts from the learned potential PET-MAD. In 3,051 other cases its starts gave a neutral form over 0.1 eV (4% of a typical gap) below the other first starts' in 1.0%, and such a form of another defect in 2.4%. That test covered only neutral states. r²SCAN+rVV10 relaxed the lowest few at each charge in the main cell of 162 sites at Γ, and HSE06, which has no dispersion here, relaxed the lowest few of those, and each charge's shape at the next. r²SCAN+rVV10 also tried HSE06's lowest. rev-vdW-DF2 relaxed only r²SCAN+rVV10's lowest, or failing that HSE06's. Each of these three functionals has its own lattice, which is held. Forces were brought under 0.025 eV/Å. The charges from −2 to +2 were tried. The screened hybrid is a single point on HSE06's structure. It is r²SCAN with a share of exact exchange that follows the sheet's calculated screening, from 16% at short range to 100% at long range. Spin–orbit coupling is only in the values that name it, which are single points with any moment along the normal. Each listed charge's lowest state in the main cell was tested by our DFT code's search for lower electronic states. A charged cell is corrected to a lone defect by our own form of the dielectric-slab correction (after Komsa and others, Phys. Rev. X 4, 031044), with r²SCAN+rVV10's static polarisabilities and the far atoms' potentials.", "lab_check_and_known_error": "This kind missed its lab check for levels, sites and ionisation energies, and passed it for the type of doping. The levels were measured by tunnelling in Mo and W dichalcogenides on substrates, while these sheets are free, and are themselves uncertain by 0.1 to 0.35 eV. With spin–orbit shifts added, HSE06's one-electron levels missed 21 measured depths by 0.30 eV on average (14% of the gap, against a mark of 10%), mostly by being shallower, and ordered 87% of clearly different pairs rightly. Its charge transition levels missed 12 by 0.29 eV (15%), the screened hybrid's by 0.27 (14%), and both ordered only 55% rightly. HSE06 had the measured type of doping in 24 of 26 cases, and the site, shape or spin in 10 of 14, some of them measured on thicker crystals, and two hosts' ionisation energies missed by 3% on average. Before doubtful measurements were set aside those were 25 of 29, 10 of 15 and, for three hosts, 6%. No formation energy was checked against a measurement. In r²SCAN+rVV10, and mostly in Mo and W dichalcogenides, a cell about twice as large moved formation energies and levels by 0.02 eV on average (under 1% of the mean energy or gap), though a shallow carrier's can move by 0.2. In that functional VASP repeated 49 formation energies to 0.02 eV on average (0.7% of their mean size), and 99 levels to under 0.01 eV (0.3% of the gap). In 59 cases from across this kind, a search with three times the starts found an HSE06 state that was over 0.1 eV lower (4% of a typical gap) at 10 of 195 charges, by up to 0.85 eV, though at none in a Mo or W dichalcogenide.", "definitions": "A defect counts as named while its guests stay near their sites and no other atom leaves its own by most of a bond. Other defects of the same atoms, such as swaps, weren't searched in full. Charge transition levels are thermodynamic, between the lowest shapes and spins found at each charge, and include the weakly screened energy of charging a sheet in vacuum. Of the band gaps, only the screened hybrid's and G₀W₀'s have that energy too, so a level just beyond another method's edge (a negative depth) can be inside a free sheet's gap. The screened hybrid's depths can be a few tenths of an eV too large, as its gap is mostly wider than G₀W₀'s and lacks spin–orbit coupling. A substrate or a dielectric would narrow the gap, and make donors and acceptors shallower. A carrier spreads over the cell if its mean weight on the outer half of the atoms is over 60% of that on all. A charge that is only such a carrier isn't counted, and a method that doesn't hold a charge has no value for its levels. A defect that is positive at mid-gap acts as a donor, and one that is negative as an acceptor, while a neutral one may still be a deep trap. There two charges are given where a level lies within 0.1 eV, and a neutral defect's spread carrier counts as given up. The screening length is 2π times the in-plane polarisability. One-electron levels are Kohn–Sham eigenvalues above that method's valence band, aligned by the far atoms with no charge correction. They're among the ten bands on either side of the last filled one, less those that spread over the cell. Without spin or spin–orbit coupling each holds two electrons. HSE06's solid reservoirs have r²SCAN+rVV10's cells, which are scaled to its own minimum unless they hold layers, chains or molecules. In a limit that is rich in one of the host's elements, the monolayer sets the other's, and no further compound is considered. A method in which the monolayer is unstable against its elements has no such limits. Heights count from the bent sheet, and nearest atoms are in Å from the defect's middle, with z along the normal. Moments are Hirshfeld's. A small v is a vacancy.", "notes": ["In HSE06 and r²SCAN+rVV10 neutral Te_N is metastable, since the same atoms are lower as another defect, which is described at the end. No barrier between them was calculated, and no other neutral value is of that form.", "At the charge -1, HSE06 didn't hold a further electron at the defect.", "At the charge -2, r²SCAN+rVV10 didn't hold a further electron at the defect.", "In the screened hybrid the charge +2 isn't listed as stable, since it's the lowest only at Fermi levels where the perfect sheet itself traps carriers, or within 0.05 eV of those."], "host_values": {"lattice_constants_Å": {"HSE06": [3.604], "r²SCAN+rVV10": [3.604], "rev-vdW-DF2": [3.609]}, "bonds_in_HSE06_Å": {"Zr–N": [2.13, 2.15], "Zr–Cl": [2.75]}, "band_gap_eV": {"HSE06": 2.89, "screened hybrid": 3.88, "r²SCAN+rVV10": 2.19, "rev-vdW-DF2": 1.91, "r²SCAN+rVV10 with spin–orbit coupling": 2.19, "G₀W₀ from r²SCAN, on HSE06's structure": 3.54}, "valence_band_from_the_vacuum_eV": {"HSE06": -7.43, "screened hybrid": -7.97, "r²SCAN+rVV10": -6.95, "rev-vdW-DF2": -6.88, "r²SCAN+rVV10 with spin–orbit coupling": -6.95}, "static_screening_length_in_r²SCAN+rVV10_Å": 63.2, "carriers_trapped_by_the_perfect_sheet": {"about": "In the same cells and methods, the sheet with no defect was searched for a pair of holes or of electrons that traps itself, from joined atoms and broken bonds, and in HSE06 for a single carrier, from a few distortions. A positive depth means that they are lower trapped than in the band, and a negative one that the state is metastable. No barrier to trapping was calculated, and none of this was checked against a measurement.", "states": [{"carriers": "two holes", "structure_in_HSE06": "Of the host's atoms, these have drawn together: N–N from 2.69 to 1.55 Å.", "transition": "(+2/0)", "above_the_valence_band_eV": {"HSE06": -0.13, "screened hybrid": 0.3, "r²SCAN+rVV10": -0.67}}]}, "formation_energy_eV_per_formula_unit": {"HSE06": -5.98, "r²SCAN+rVV10": -6.49, "rev-vdW-DF2": -5.94}}, "formation_energy_when_neutral_eV": {"caution": "Some of these results are doubtful; see the notes after them.", "from solid Te (P3_121) and N₂ gas": {"HSE06": 6.36, "r²SCAN+rVV10": 6.74, "rev-vdW-DF2": 6.31}, "notes_on_the_results": {"caution": ["A carrier spreads over the cell, so this value depends on the cell's size. In r²SCAN+rVV10 it moves by +0.23 eV from Γ to the zone's boundary. At the charge 0 the same atoms were 1.2 eV lower as another defect, in HSE06, which isn't counted."]}}, "charge_with_the_Fermi_level_at_mid_gap": {"HSE06": "+1", "screened hybrid": "+1", "r²SCAN+rVV10": "+1", "rev-vdW-DF2": "+1"}, "charges_stable_within_the_gap": {"HSE06": [1, 0], "screened hybrid": [1, 0]}, "charge_transition_levels": [{"transition": "(+2/+1)", "caution": "Some of these results are doubtful; see the notes after them.", "from_the_vacuum_eV": {"HSE06": -7.65, "screened hybrid": -7.64, "r²SCAN+rVV10": -7.44, "rev-vdW-DF2": -7.52, "r²SCAN+rVV10 with spin–orbit coupling": -7.44}, "above_the_valence_band_eV": {"HSE06": -0.22, "screened hybrid": 0.32, "r²SCAN+rVV10": -0.5, "rev-vdW-DF2": -0.64, "r²SCAN+rVV10 with spin–orbit coupling": -0.5}, "below_the_conduction_band_eV": {"HSE06": 3.11, "screened hybrid": 3.56, "r²SCAN+rVV10": 2.69, "rev-vdW-DF2": 2.55, "r²SCAN+rVV10 with spin–orbit coupling": 2.69}, "notes_on_the_results": {"caution": ["In HSE06 and the screened hybrid the perfect sheet's own level for trapped holes is deeper than this one or within 0.2 eV of it, so in this step the defect holds them little better, if at all. At the charge +2 the same atoms were 1.9 eV lower as another defect, in HSE06, which isn't counted. At the charge +1 the same atoms were 1.2 eV lower as another defect, in r²SCAN+rVV10's rough search, which isn't counted."]}}, {"transition": "(+1/0)", "caution": "Some of these results are doubtful; see the notes after them.", "from_the_vacuum_eV": {"HSE06": -4.98, "screened hybrid": -4.95, "r²SCAN+rVV10": -5.13, "rev-vdW-DF2": -5.33, "r²SCAN+rVV10 with spin–orbit coupling": -5.13}, "above_the_valence_band_eV": {"HSE06": 2.45, "screened hybrid": 3.02, "r²SCAN+rVV10": 1.81, "rev-vdW-DF2": 1.54, "r²SCAN+rVV10 with spin–orbit coupling": 1.81}, "below_the_conduction_band_eV": {"HSE06": 0.44, "screened hybrid": 0.86, "r²SCAN+rVV10": 0.38, "rev-vdW-DF2": 0.37, "r²SCAN+rVV10 with spin–orbit coupling": 0.38}, "notes_on_the_results": {"caution": ["A carrier spreads over the cell, so this is a shallow, band-like level whose depth is mostly set by the cell's size, above all in the screened hybrid. In r²SCAN+rVV10 it moves by +0.23 eV from Γ to the zone's boundary. At the charge +1 the same atoms were 1.2 eV lower as another defect, in r²SCAN+rVV10's rough search, which isn't counted. At the charge 0 the same atoms were 1.2 eV lower as another defect, in HSE06, which isn't counted."]}}], "agreement_of_the_methods": "HSE06, r²SCAN+rVV10 and rev-vdW-DF2 agree on the sign of the formation energy from the elements, and span 0.43 eV, or 6% of the largest. HSE06, screened hybrid, r²SCAN+rVV10 and rev-vdW-DF2 agree on its charge at mid-gap. From the vacuum, the 4 functionals' (+2/+1) levels span 0.21 eV, or 7% of HSE06's gap. From the vacuum, the 4 functionals' (+1/0) levels span 0.38 eV, or 13% of HSE06's gap.", "states": [{"charge": 2, "method": "HSE06", "net_spin_μB": 1, "structure": "One Zr lies 1.05 Å outwards and 0.72 Å sideways from a site of Zr, with 2 N at 2.10 Å, 3 Cl at 2.39 and 2.65 (×2) Å, 1 Te at 2.68 Å and 6 Zr at 3.33 (×2), 3.71 (×2) and 4.00 (×2) Å. From it, that site's other neighbours are 1 N at 3.58 Å. One Te lies 0.05 Å outwards and 0.56 Å sideways from a site of N, with 1 N at 2.41 Å and 4 Zr at 2.68, 2.73 (×2) and 2.75 Å. From it, that site's other neighbours are 2 N at 3.01 Å and 1 Cl at 3.28 Å. Those two sites are 2.13 Å apart. Of the host's atoms, these have drawn apart: Cl–Zr from 2.75 to 3.37 Å (×2).", "largest_moments_μB": ["N 0.35", "Te 0.24", "Zr 0.07"], "Bader_charges_e": ["Zr +2.33", "Te -0.51"], "one_electron_levels_in_the_gap_eV": {"HSE06": ["0.98: up, filled, 33% on N, 29% on Te, 22% on Zr, 16% on Cl", "2.36: down, empty, 34% on N, 32% on Zr, 20% on Te, 14% on Cl"], "r²SCAN+rVV10 with spin–orbit coupling": ["0.83: filled", "1.62: empty"]}, "charge_correction_eV": 3.5, "nearest_atoms": ["Zr 0.00 0.98 2.41", "Te 0.00 -1.25 0.94", "N -1.60 1.43 1.12", "N 1.59 1.43 1.12", "N 0.00 0.10 -1.06", "Cl 0.00 3.00 3.70", "Zr -2.00 -3.07 1.33", "Zr 2.00 -3.07 1.33", "Zr 0.00 -1.91 -1.73", "Cl 1.88 -0.52 3.52", "Cl -1.88 -0.52 3.52", "N -1.75 -2.91 -0.85", "N 1.75 -2.91 -0.85", "Cl 0.00 -3.88 3.02", "Zr -1.74 1.34 -1.17", "Zr 1.74 1.34 -1.17", "Zr 1.84 3.55 1.37", "Zr -1.84 3.55 1.37", "Zr -3.52 0.29 1.44", "Zr 3.52 0.29 1.44", "N 3.58 -1.83 0.93", "N -3.58 -1.83 0.93", "N -1.85 -5.05 0.82", "N 1.85 -5.05 0.82", "N 0.00 4.50 0.93", "Cl 3.61 2.45 3.16", "Cl -3.61 2.45 3.16", "N -3.45 0.28 -0.70", "N 3.45 0.28 -0.70", "Zr 3.56 -1.82 -1.25"]}, {"charge": 1, "method": "HSE06", "net_spin_μB": 0, "structure": "One Te lies 1.88 Å outwards from a site of N, with 3 Zr at 2.77 Å. From it, that site's other neighbours are 1 Cl at 3.04 Å, 3 N at 3.93 Å and 1 Zr at 4.16 Å. Of the host's atoms, these have drawn apart: Cl–Zr from 2.75 to 3.43 Å (×2) and Cl–Zr from 2.75 to 3.44 Å (×4).", "Bader_charges_e": ["Te -0.77"], "one_electron_levels_in_the_gap_eV": {"HSE06": ["0.25 (×2): filled, 45% on Cl, 27% on Te, 18% on Zr, 10% on N"], "r²SCAN+rVV10 with spin–orbit coupling": ["0.12 (×2): filled", "0.23 (×2): filled"]}, "charge_correction_eV": 0.85, "nearest_atoms": ["Te 0.00 0.00 2.88", "Zr 0.00 0.00 -1.27", "N -1.69 -0.97 -0.53", "N 0.00 1.95 -0.53", "N 1.69 -0.98 -0.53", "Zr -2.10 -1.21 1.55", "Zr 0.00 2.42 1.55", "Zr 2.10 -1.21 1.54", "Cl -2.55 1.47 3.65", "Cl -0.01 -2.94 3.65", "Cl 2.55 1.47 3.65", "N 1.84 3.20 1.03", "N -1.85 -3.20 1.03", "N -1.85 3.20 1.02", "N 1.85 -3.20 1.02", "N -3.70 0.00 1.02", "N 3.69 0.00 1.02", "Zr -1.78 -3.12 -1.12", "Zr -1.81 3.10 -1.12", "Zr 1.78 -3.12 -1.12", "Zr 1.81 3.10 -1.12", "Zr -3.59 0.02 -1.12", "Zr 3.59 0.02 -1.12"], "next_states_found": [{"higher_by_eV": {"HSE06": 0.86}, "net_spin_μB": 0, "structure": "One Zr lies 0.99 Å outwards and 0.73 Å sideways from a site of Zr, with 2 N at 2.09 Å, 3 Cl at 2.40 and 2.68 (×2) Å, 1 Te at 2.67 Å and 6 Zr at 3.31 (×2), 3.69 (×2) and 3.98 (×2) Å. From it, that site's other neighbours are 1 N at 3.60 Å. One Te lies 0.27 Å outwards and 0.42 Å sideways from a site of N, with 4 Zr at 2.67 (×3) and 2.76 Å. From it, that site's other neighbours are 3 N at 2.85 and 3.05 (×2) Å and 1 Cl at 3.29 Å. Those two sites are 2.13 Å apart. Of the host's atoms, these have drawn apart: Cl–Zr from 2.75 to 3.55 Å (×2)."}]}, {"charge": 0, "method": "HSE06", "net_spin_μB": 1, "structure": "One Te lies 1.86 Å outwards from a site of N, with 3 Zr at 2.76 Å. From it, that site's other neighbours are 1 Cl at 3.06 Å, 3 N at 3.92 (×2) and 3.93 Å and 1 Zr at 4.13 Å. Of the host's atoms, these have drawn apart: Cl–Zr from 2.75 to 3.42 Å (×2), Cl–Zr from 2.75 to 3.47 Å, Cl–Zr from 2.75 to 3.48 Å and Cl–Zr from 2.75 to 3.49 Å (×2).", "Bader_charges_e": ["Te -0.79"], "electrons_spread_over_the_cell": 1, "one_electron_levels_in_the_gap_eV": {"HSE06": ["0.19 (×2): up, filled, 45% on Cl, 27% on Te, 18% on Zr, 10% on N", "0.18: down, filled, 45% on Cl, 27% on Te, 17% on Zr, 10% on N", "0.22: down, filled, 45% on Cl, 27% on Te, 18% on Zr, 10% on N"], "r²SCAN+rVV10 with spin–orbit coupling": ["0.07 (×2): filled", "0.18 (×2): filled"]}, "nearest_atoms": ["Te 0.00 -0.01 2.86", "Zr 0.00 0.00 -1.27", "N 0.00 1.94 -0.52", "N -1.70 -0.97 -0.54", "N 1.70 -0.97 -0.55", "Zr 2.09 -1.21 1.52", "Zr -2.10 -1.21 1.53", "Zr 0.00 2.44 1.56", "Cl -2.53 1.51 3.67", "Cl 2.53 1.51 3.67", "Cl -0.01 -2.96 3.68", "N -3.69 0.00 1.03", "N 3.69 0.00 1.02", "N -1.85 3.21 1.04", "N 1.85 3.21 1.04", "N 1.86 -3.20 1.02", "N -1.85 -3.21 1.02", "Zr -1.80 3.11 -1.11", "Zr 1.80 3.11 -1.11", "Zr -3.59 0.03 -1.12", "Zr 3.60 0.03 -1.12", "Zr -1.78 -3.12 -1.12", "Zr 1.78 -3.12 -1.12"]}], "lowest_neutral_shapes_of_the_search": [{"method": "r²SCAN+rVV10, roughly, in the small cell", "above_the_lowest_eV": 0.0, "net_spin_μB": 1, "structure": "One Cl lies 0.69 Å outwards and 1.11 Å sideways from a site of Cl, with 1 Zr at 2.57 Å. From it, that site's other neighbours are 2 N at 3.39 and 3.45 Å and 2 Zr at 3.70 and 3.91 Å. One Te lies 2.81 Å from the sheet's middle plane, with 3 Zr at 2.71 (×2) and 2.94 Å. A site of N is empty, and around it N–Zr is 2.07, 2.09 (×3), 2.14 and 2.22 Å, against 2.13 and 2.17 Å in the perfect sheet. Those two sites are 3.06 Å apart. Of the host's atoms, these have drawn apart: Cl–Zr from 2.75 to 3.43 Å and Cl–Zr from 2.75 to 3.62 Å."}, {"method": "r²SCAN+rVV10, roughly, in the small cell", "above_the_lowest_eV": 0.45, "net_spin_μB": 1, "structure": "One Zr lies 0.92 Å outwards and 0.73 Å sideways from a site of Zr, with 2 N at 2.12 Å, 3 Cl at 2.44 and 2.81 (×2) Å, 1 Te at 2.67 Å and 6 Zr at 3.20 (×2), 3.69 (×2) and 3.98 (×2) Å. From it, that site's other neighbours are 1 N at 3.64 Å. One Te lies 0.10 Å outwards and 0.47 Å sideways from a site of N, with 4 Zr at 2.67 (×3) and 2.72 Å. From it, that site's other neighbours are 3 N at 2.78 and 2.99 (×2) Å and 1 Cl at 3.26 Å. Those two sites are 2.13 Å apart."}, {"method": "r²SCAN+rVV10, roughly, in the small cell", "above_the_lowest_eV": 0.52, "net_spin_μB": 1, "structure": "One Zr lies 0.95 Å outwards and 0.66 Å sideways from a site of Zr, with 2 N at 2.07 and 2.09 Å, 3 Cl at 2.42, 2.68 and 2.74 Å, 1 Te at 2.67 Å and 6 Zr at 3.32 (×2), 3.65 (×2) and 4.02 (×2) Å. From it, that site's other neighbours are 1 N at 3.62 Å. One Te lies 0.14 Å outwards and 0.41 Å sideways from a site of N, with 4 Zr at 2.67 (×2), 2.69 and 2.73 Å. From it, that site's other neighbours are 3 N at 2.83, 2.95 and 3.01 Å and 1 Cl at 3.30 Å. Those two sites are 2.13 Å apart. Of the host's atoms, these have drawn together: Zr–Zr from 3.60 to 3.24 Å. Of the host's atoms, these have drawn apart: Cl–Zr from 2.75 to 3.23 Å and Cl–Zr from 2.75 to 3.48 Å."}], "the_same_neutral_atoms_as_another_defect": {"lower_by_eV": {"HSE06": 1.2, "r²SCAN+rVV10": 1.14}, "method": "HSE06", "net_spin_μB": 1, "structure": "One Cl lies 2.54 Å outwards and 1.18 Å sideways from a site of Cl, with 1 Te at 2.55 Å. From it, that site's other neighbours are 3 Zr at 4.38, 5.13 and 5.16 Å and 2 N at 5.11 and 5.14 Å. One Te lies 0.34 Å outwards and 0.12 Å sideways from a site of Cl, with 1 Cl at 2.55 Å and 3 Zr at 2.93 (×2) and 3.02 Å. A site of N is empty, and around it N–Zr is 2.09 (×4) and 2.13 (×2) Å, against 2.13 and 2.15 Å in the perfect sheet. Those two sites are 3.06 Å apart."}, "run_times": ["r²SCAN+rVV10 single point in our DFT code (72 atoms): 18 s on 4 vCPUs (AMD EPYC).", "r²SCAN+rVV10 rough relaxations of the search, up to eight in turn, in our DFT code, 18 runs (72 atoms): 76 to 11,122 s each on 4 vCPUs (AMD EPYC 9755).", "relaxations with a learned potential, and not DFT (72 atoms): 17 s on one shared H100.", "r²SCAN+rVV10 single point in our DFT code, 5 runs (162 atoms): 46 to 241 s each on 16 vCPUs (AMD EPYC, AMD EPYC 9755, Intel Xeon Platinum 8375C).", "r²SCAN+rVV10 relaxation in our DFT code, 12 runs (162 atoms): 159 to 7,911 s each on 16 vCPUs (AMD EPYC 9755).", "HSE06 single point in our DFT code (162 atoms): 19 s on one H200.", "HSE06 relaxation in our DFT code, 10 runs (162 atoms): 14 to 64 s each on one H100.", "r²SCAN+rVV10 search for a lower electronic state in our DFT code, 4 runs (162 atoms): 368 to 608 s each on 16 vCPUs (AMD EPYC 9755, Intel Xeon 6975P-C, Intel Xeon Platinum 8488C).", "HSE06 search for a lower electronic state in our DFT code, 4 runs (162 atoms): 48 to 61 s each on one H100.", "screened hybrid single point in our DFT code (162 atoms): 34 s on one H200.", "screened hybrid single point with a search for a lower electronic state in our DFT code, 3 runs (162 atoms): 55 to 129 s each on one H100.", "rev-vdW-DF2 single point in our DFT code (162 atoms): 36 s on 16 vCPUs (AMD EPYC).", "rev-vdW-DF2 relaxation with a search for a lower electronic state in our DFT code, 3 runs (162 atoms): 108 to 484 s each on 16 vCPUs (AMD EPYC 9755, Intel Xeon 6975P-C).", "r²SCAN+rVV10 spin–orbit single point in our DFT code (162 atoms): 17 s on one H200.", "r²SCAN+rVV10 spin–orbit single point with a search for a lower electronic state in our DFT code, 3 runs (162 atoms): 25 to 44 s each on one H100."]}